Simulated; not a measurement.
{"formula": "Cu2Zn3(AsO4)4", "space_group": "P1", "property": "effective masses", "method": {"name": "r²SCAN without spin–orbit coupling or phonons, as the bare bands' conductivity masses, averaged over each edge's carriers at 300 K", "program": "The DFT code and BoltzTraP2 26.3.1"}, "notes": ["A carrier's mass is the harmonic mean over directions.", "The distance to the next band is the least at one k-point, among the states within 0.1 eV of the edge.", "A density-of-states mass gives the effective density of states at 300 K, and can lie under the conductivity mass where a band isn't parabolic.", "Values are capped at 50 mₑ. A heavier mass is only rough, and the interpolation's noise can make it far too light.", "Coordinates of k are in the reciprocal axes of the conventional cell.", "The remaining notes are on the crystal's structure and ground state.", "The gap of an oxide of Zn, Cd, In or tetravalent Sn in r²SCAN is often half the real one."], "caution": "Some of these results are doubtful; see the notes after them.", "structure": {"cell": {"a": 5.305, "b": 6.887, "c": 9.246, "alpha": 81.32, "beta": 79.68, "gamma": 69.6}, "sites": [["Cu", "1a", 0, 0, 0], ["Cu", "1a", 0.4807, 0.0022, 0.4871], ["Zn", "1a", 0.1139, 0.6868, 0.6529], ["Zn", "1a", 0.3837, 0.312, 0.8619], ["Zn", "1a", 0.8445, 0.3523, 0.3469], ["As", "1a", 0.0269, 0.7853, 0.3188], ["As", "1a", 0.4658, 0.2244, 0.177], ["As", "1a", 0.5567, 0.7787, 0.8082], ["As", "1a", 0.9759, 0.2283, 0.676], ["O", "1a", 0.1742, 0.9923, 0.6145], ["O", "1a", 0.1858, 0.8635, 0.1523], ["O", "1a", 0.1822, 0.362, 0.6911], ["O", "1a", 0.251, 0.692, 0.4397], ["O", "1a", 0.228, 0.3299, 0.0648], ["O", "1a", 0.2771, 0.1634, 0.3411], ["O", "1a", 0.3294, 0.9954, 0.885], ["O", "1a", 0.3991, 0.6096, 0.7958], ["O", "1a", 0.6256, 0.3865, 0.1941], ["O", "1a", 0.6848, 0.8581, 0.6299], ["O", "1a", 0.6809, -0.0019, 0.1037], ["O", "1a", 0.7478, 0.3511, 0.564], ["O", "1a", 0.7911, 0.0224, 0.3759], ["O", "1a", 0.8045, 0.1705, 0.8451], ["O", "1a", 0.855, 0.6322, 0.3067], ["O", "1a", 0.859, 0.6894, 0.8646]], "relaxed_in": "r²SCAN", "starting_structure": "a calculated one from the Alexandria database"}, "values": {"electron_mass_mₑ": 7.1, "electron_masses_by_direction_mₑ": {"at 19° from a": 3.7, "at 9° from c": 6.7, "normal to the ac plane": "over 50"}, "electron_density_of_states_mass_mₑ": 8.6, "effective_density_of_conduction_states_at_300_K_per_cm3": 6.3e+20, "conduction_bottom_at": "zone-boundary point k = (0.5, 0.5, 0)", "distance_to_the_next_conduction_band_eV": 0.17, "hole_mass_mₑ": 19, "hole_masses_by_direction_mₑ": {"at 12° from the normal to the ac plane": 10, "at 19° from the normal to the ab plane": 26, "at 7° from a": 39}, "hole_density_of_states_mass_mₑ": 17, "effective_density_of_valence_states_at_300_K_per_cm3": 1.7e+21, "valence_top_at": "near k = (−0.2, 0.29, 0.26)", "distance_to_the_next_valence_band_eV": 0.07}, "ground_state": {"method": "r²SCAN", "program": "dft", "energy_above_hull_meV_per_atom": 90, "magnetic_order": "none"}, "notes_on_the_results": {"notes": ["Electrons, whose edge lies at the zone-boundary point k = (0.5, 0.5, 0): 3.73 mₑ at 19° from a, 6.67 at 9° from c and 150 normal to the ac plane, with a harmonic mean of 7.06. Their density-of-states mass, with all bands and valleys, is 8.61 mₑ. At the edge's own wavevector, the next band lies 0.20 eV higher. Among the states within 0.1 eV of the edge, that vertical distance falls to about 0.17 eV.", "HSE06 puts the conduction bottom at zone-boundary point k = (0.5, 0, 0), so the electrons' masses may differ from these.", "HSE06 puts the valence top near k = (0.2, 0.5, −0.33), so the holes' masses may differ from these.", "The gap of these bands, 0.89 eV, is well under HSE06's with spin–orbit coupling, 2.09, but HSE06 can overstate the gaps of such compounds, so either may be the nearer."], "on_the_method": {"known_error": "We have no test on bands as narrow as its electrons' and holes', whose masses depend strongly on the functional, and whose real carriers often hop as small polarons."}}, "run_times": {"this_property": ["r²SCAN single point with band energies, 5 runs (25 atoms, 90 k-points): from 20 s (bands at 2 k-points) to 87 s (bands at 320 k-points) on 16 vCPUs (AMD EPYC), summing to 4.8 min.", "BoltzTraP2, band interpolation and Boltzmann transport (25 atoms, 8 bands, 350 irreducible k-points): 6 s on 4 vCPUs (AMD EPYC).", "Together these used 78 vCPU-minutes."]}}